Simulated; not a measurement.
{"formula": "Y2Pd", "space_group": "Pnma", "property": "relaxed structure and formation energy", "method": {"name": "r²SCAN", "program": "dft", "known_error": "On alloys and other crystals with few anions or none in our tests, it missed measured formation enthalpies by 0.05 eV per atom and volumes by 1.5% on average. Its competing phases and elements may have used any of our builds. Put on one zero, their energies agreed within 0.13 meV per atom in nine of ten, but about one magnetic run in fifty ended in another state."}, "notes": ["A learned potential took the relaxation's first steps, and DFT finished it. No distortion of lower symmetry was looked for, except any that an order of spins or orbitals brings, so the crystal may be unstable against one.", "The hull is built from a list of measured and predicted phases of these elements, in the same method. Most of those were relaxed by a learned potential and then loosely by DFT, which in a few left the potential's cell as it was.", "In our tests the cohesive energies of 22 transition metals missed by 0.4 eV per atom on average, and a compound carries its elements' errors in proportion.", "The states at the Fermi level are averaged over about 0.1 eV.", "A label such as Y1 counts that element's sites, in the structure's order.", "The formation energy is relative to hcp Y (ferromagnetic in r²SCAN, unlike the real metal; the moments lower that metal by about 40 meV per Y atom) and fcc Pd (ferromagnetic in r²SCAN, unlike the real metal; the moments lower that metal by about 10 meV per Pd atom)."], "caution": "Some of these results are doubtful; see the notes after them.", "structure": {"cell": {"a": 7.106, "b": 4.921, "c": 8.758}, "sites": [["Y", "4c", 0.0147, 0.25, 0.1689], ["Y", "4c", 0.1428, 0.25, 0.5837], ["Pd", "4c", 0.2408, 0.25, 0.9079]], "relaxed_in": "r²SCAN", "before_relaxation": {"source": "a calculated one from the Open Quantum Materials Database", "space_group": "Pnma", "cell": {"a": 7.114, "b": 4.891, "c": 8.78}, "sites": [["Y", "4c", 0.0155, 0.25, 0.1706], ["Y", "4c", 0.144, 0.25, 0.5814], ["Pd", "4c", 0.2407, 0.25, 0.9053]]}}, "values": {"formation_energy_eV_per_atom": -0.623, "energy_above_hull_meV_per_atom": 5, "cohesive_energy_eV_per_atom": 4.74, "band_gap_eV": 0.0, "states_at_fermi_level_per_eV_per_atom": 1.07, "unenhanced_sommerfeld_coefficient_mJ_per_K2_per_mol_of_atoms": 2.52, "density_g_per_cm3": 6.16, "volume_Å3_per_atom": 25.52, "magnetic_order": "none", "dimensions_of_bonding": 3, "is_polar": false, "nearest_neighbours_Å": {"Y–Pd": 2.79}, "neighbours": {"Y1": "3 Pd (1 at 2.79 and 2 at 3.13 Å) and 5 Y (1 at 3.45, 2 at 3.46 and 2 at 3.54 Å)", "Y2": "4 Pd (1 at 2.86, 1 at 2.92 and 2 at 3.02 Å) and 7 Y at 3.45 to 3.54 Å", "Pd": "7 Y at 2.79 to 3.13 Å"}, "lowest_mixture_of_other_formulas": [{"formula": "Y3Pd", "space_group": "Pnma", "share_of_atoms": 0.667, "formation_energy_eV_per_atom": -0.481, "structure_is_from": "the Materials Project"}, {"formula": "YPd", "space_group": "Cmcm", "share_of_atoms": 0.333, "formation_energy_eV_per_atom": -0.921, "structure_is_from": "the Materials Project"}], "energy_above_that_mixture_meV_per_atom": 5}, "notes_on_the_results": {"notes": ["Learned potentials relaxed some other structures of this formula and put them higher, and DFT didn't calculate them, so one may still be lower. The nearest is in space group Fd-3m, and is estimated to lie about 25 meV per atom higher.", "The relaxed crystal is itself among the listed phases, one built by analogy with a form of Y₂Pt.", "No lower state came from starting with parallel or opposed spins."]}, "run_times": {"relaxation_and_ground_state": ["The learned potential PET-MAD, first guess at the structure, which DFT may not use (12 atoms): 11 s on 4 vCPUs (AMD EPYC).", "r²SCAN single point, 18 runs (12 atoms): from 16 s (120 k-points, light settings) to 79 s (120 k-points, spin-polarised, light settings) on 4 vCPUs (AMD EPYC), summing to 13 min.", "r²SCAN single point, 2 runs (12 atoms, 120 k-points, spin-polarised, light settings): 12 to 15 s each on 16 vCPUs (AMD EPYC).", "r²SCAN relaxation (12 atoms, 144 k-points, 5 steps): 15 s on 16 vCPUs (AMD EPYC).", "r²SCAN single point with band energies (12 atoms, 144 k-points, bands at 162 k-points): 19 s on 16 vCPUs (AMD EPYC).", "Together these used 69 vCPU-minutes."]}}